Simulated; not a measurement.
{"series": "Pt through sheets with two chalcogen vacancies, one in each face and as close as they can be", "what_changes": "the sheet", "about": "These values are gathered from the members' own records, and the series may have further members that aren't given here. A pair of members is compared in the methods that have both. The methods disagree on it if two put it in opposite orders, each by more than any stated margin, and it's otherwise too close to tell if one is within that margin. Signs are counted likewise. A percentage is null where the mean size is within the margin. Agreement between methods doesn't show that they're right.", "quantities": [{"quantity": "the barrier for one neutral atom to pass through, from where it lands on the upper face (0 where it falls into the opening; a low one can hide a deep trap, as it leaves out the energy to get away), in eV", "methods_and_checks": ["Plane-wave PAW DFT in our DFT code, on a neutral, free-standing sheet. r²SCAN+rVV10 (in TaS₂ and NbS₂, rev-vdW-DF2) relaxed the minima and paths, which the learned potential PET-MAD-S 1.6 proposed, and the other functionals are single points at its structures. The barriers are unchecked, as we found no measured one for a metal's passage through a known opening. Against related measurements, mostly on supported sheets or bulk crystals, r²SCAN+rVV10 missed two of our marks. Taking a top under the free atom's energy plus 0.3 eV as passable, it gave 4 of 5 reported outcomes (3 of them inferred with DFT's help), but not the only one that was blocked, Au at bilayer silica. For K on graphene it gave a binding 46% (0.46 eV) stronger, and a height just over 7% lower, than those on graphite, against marks of 25% and 7%. It met our marks on 6 bond lengths in graphene's holes (1.2% off on average; 4 are EXAFS fits of N-doped carbon powders) and on adatoms' sites and magnetism (5 of 6 right, but not Co's site). The search can miss a lower path or minimum. A second one, with other random starts and twice the effort, moved 5 of 58 random cases' barriers by over 0.1 eV: one down by 0.4 eV (53%), and four up by 8 to 14%. Another learned potential led DFT to a barrier over 0.1 eV lower in 2 of 27 (by 4 to 5%), and to such a deeper minimum in 1 of 28 (by 7% of its binding). Cells about twice as large moved 10 barriers by 0.05 eV on average (1.5% of their mean, but 45% of the smallest), and their binding energies by up to 7%, though the cases that depend most on the k-mesh weren't among them. In 4 cases VASP, on the same structures, differed by up to 0.02 eV in the barrier (at most 8%) and up to 0.13 eV in the binding energy (29% of that one)."], "members": [{"member": "monolayer 1H-MoSe₂", "note": "In r²SCAN+rVV10 the opening holds the atom 2.5 eV more tightly than the perfect sheet does, so getting away costs more than passing. The top is a crossing of two electronic states, and not a smooth saddle. Other functionals would put that crossing elsewhere, so their single points there are probably too low.", "r²SCAN+rVV10": 1.35, "HSE06+rVV10": 1.29, "rev-vdW-DF2": 1.43, "RPBE": 1.7}, {"member": "monolayer 1H-MoS₂", "r²SCAN+rVV10": 2.71, "HSE06+rVV10": 2.66, "rev-vdW-DF2": 2.74, "RPBE": 3.07}, {"member": "monolayer 1H-MoTe₂", "note": "A trap lies on the path, out of which the atom has to climb about 1.1 eV in r²SCAN+rVV10, more than the barrier from above. In r²SCAN+rVV10 the opening holds the atom 2.5 eV more tightly than the perfect sheet does, so getting away costs more than passing.", "r²SCAN+rVV10": 0.43, "HSE06+rVV10": 0.33, "rev-vdW-DF2": 0.59, "RPBE": 0.62}, {"member": "monolayer 1H-NbS₂", "note": "In rev-vdW-DF2 the opening holds the atom 2.6 eV more tightly than the perfect sheet does, so getting away costs more than passing.", "rev-vdW-DF2": 1.18, "r²SCAN+rVV10": 1.21, "RPBE": 1.36}, {"member": "monolayer 1H-TaS₂", "note": "In rev-vdW-DF2 the opening holds the atom 3.1 eV more tightly than the perfect sheet does, so getting away costs more than passing.", "rev-vdW-DF2": 1.07, "r²SCAN+rVV10": 1.02, "RPBE": 1.25}, {"member": "monolayer 1H-WSe₂", "note": "In r²SCAN+rVV10 the cell's moment is 0 μB at the upper landing and 2 at the top, so the barrier assumes that the spin changes freely on the way. In r²SCAN+rVV10 the opening holds the atom 2.9 eV more tightly than the perfect sheet does, so getting away costs more than passing. At the top an electronic state lies 0.10 eV under the one that the band followed. Its energy is given, though the structure isn't that state's own saddle.", "r²SCAN+rVV10": 1.97, "HSE06+rVV10": 2.12, "RPBE": 2.33}, {"member": "monolayer 1T-HfSe₂", "note": "In r²SCAN+rVV10 the opening holds the atom 3.1 eV more tightly than the perfect sheet does, so getting away costs more than passing. The finer k-mesh moved r²SCAN+rVV10's barrier from 1.13 to 0.97 eV, so it probably depends on the cell's size too. On that mesh the guest leaves a band partly filled, which at this coverage costs an energy that a lone atom wouldn't pay. ", "r²SCAN+rVV10": 0.97, "HSE06+rVV10": 0.96, "rev-vdW-DF2": 0.95, "RPBE": 1.1}, {"member": "monolayer 1T-HfS₂", "note": "In r²SCAN+rVV10 the opening holds the atom 3.0 eV more tightly than the perfect sheet does, so getting away costs more than passing.", "r²SCAN+rVV10": 1.44, "HSE06+rVV10": 1.45, "rev-vdW-DF2": 1.41, "RPBE": 1.6}, {"member": "monolayer 1T-PtSe₂", "note": "In r²SCAN+rVV10 the opening holds the atom 2.6 eV more tightly than the perfect sheet does, so getting away costs more than passing.", "r²SCAN+rVV10": 1.86, "HSE06+rVV10": 1.97, "rev-vdW-DF2": 1.76, "RPBE": 1.79}, {"member": "monolayer 1T-PtS₂", "r²SCAN+rVV10": 2.31, "HSE06+rVV10": 2.58, "rev-vdW-DF2": 2.19, "RPBE": 2.19}, {"member": "monolayer 1T-SnS₂", "r²SCAN+rVV10": 1.88, "HSE06+rVV10": 2.12, "rev-vdW-DF2": 1.39, "RPBE": 1.37}, {"member": "monolayer 1T-TiS₂", "r²SCAN+rVV10": 0.94, "HSE06+rVV10": 0.9, "rev-vdW-DF2": 0.82, "RPBE": 0.87}, {"member": "monolayer 1T-ZrS₂", "note": "In r²SCAN+rVV10 the cell's moment is 0 μB at the upper landing and 2 at the top, so the barrier assumes that the spin changes freely on the way. In r²SCAN+rVV10 the opening holds the atom 2.1 eV more tightly than the perfect sheet does, so getting away costs more than passing. ", "r²SCAN+rVV10": 1.17, "HSE06+rVV10": 1.06, "rev-vdW-DF2": 1.14, "RPBE": 1.27}]}, {"quantity": "the atom's binding energy in the deepest minimum that was found at the opening with the sheet's atoms in their places, from the free atom (positive where it binds), in eV", "methods_and_checks": ["Plane-wave PAW DFT in our DFT code, on a neutral, free-standing sheet. r²SCAN+rVV10 (in TaS₂ and NbS₂, rev-vdW-DF2) relaxed the minima and paths, which the learned potential PET-MAD-S 1.6 proposed, and the other functionals are single points at its structures. The barriers are unchecked, as we found no measured one for a metal's passage through a known opening. Against related measurements, mostly on supported sheets or bulk crystals, r²SCAN+rVV10 missed two of our marks. Taking a top under the free atom's energy plus 0.3 eV as passable, it gave 4 of 5 reported outcomes (3 of them inferred with DFT's help), but not the only one that was blocked, Au at bilayer silica. For K on graphene it gave a binding 46% (0.46 eV) stronger, and a height just over 7% lower, than those on graphite, against marks of 25% and 7%. It met our marks on 6 bond lengths in graphene's holes (1.2% off on average; 4 are EXAFS fits of N-doped carbon powders) and on adatoms' sites and magnetism (5 of 6 right, but not Co's site). The search can miss a lower path or minimum. A second one, with other random starts and twice the effort, moved 5 of 58 random cases' barriers by over 0.1 eV: one down by 0.4 eV (53%), and four up by 8 to 14%. Another learned potential led DFT to a barrier over 0.1 eV lower in 2 of 27 (by 4 to 5%), and to such a deeper minimum in 1 of 28 (by 7% of its binding). Cells about twice as large moved 10 barriers by 0.05 eV on average (1.5% of their mean, but 45% of the smallest), and their binding energies by up to 7%, though the cases that depend most on the k-mesh weren't among them. In 4 cases VASP, on the same structures, differed by up to 0.02 eV in the barrier (at most 8%) and up to 0.13 eV in the binding energy (29% of that one)."], "members": [{"member": "monolayer 1H-MoSe₂", "note": "The top is a crossing of two electronic states, and not a smooth saddle. Other functionals would put that crossing elsewhere, so their single points there are probably too low.", "r²SCAN+rVV10": 5.5, "HSE06+rVV10": 5.36, "rev-vdW-DF2": 5.43, "RPBE": 4.35}, {"member": "monolayer 1H-MoS₂", "r²SCAN+rVV10": 5.5, "HSE06+rVV10": 5.37, "rev-vdW-DF2": 5.42, "RPBE": 4.32}, {"member": "monolayer 1H-MoTe₂", "r²SCAN+rVV10": 6.1, "HSE06+rVV10": 5.93, "rev-vdW-DF2": 5.98, "RPBE": 4.79}, {"member": "monolayer 1H-NbS₂", "rev-vdW-DF2": 6.89, "r²SCAN+rVV10": 6.99, "RPBE": 5.72}, {"member": "monolayer 1H-TaS₂", "rev-vdW-DF2": 7.15, "r²SCAN+rVV10": 7.37, "RPBE": 5.94}, {"member": "monolayer 1H-WSe₂", "note": "At the top an electronic state lies 0.10 eV under the one that the band followed. Its energy is given, though the structure isn't that state's own saddle.", "r²SCAN+rVV10": 5.56, "HSE06+rVV10": 5.43, "rev-vdW-DF2": 5.45, "RPBE": 4.38}, {"member": "monolayer 1T-HfSe₂", "note": "The finer k-mesh moved r²SCAN+rVV10's barrier from 1.13 to 0.97 eV, so it probably depends on the cell's size too. On that mesh the guest leaves a band partly filled, which at this coverage costs an energy that a lone atom wouldn't pay. ", "r²SCAN+rVV10": 7.8, "HSE06+rVV10": 7.38, "rev-vdW-DF2": 7.53, "RPBE": 6.48}, {"member": "monolayer 1T-HfS₂", "r²SCAN+rVV10": 7.62, "HSE06+rVV10": 7.23, "rev-vdW-DF2": 7.36, "RPBE": 6.29}, {"member": "monolayer 1T-PtSe₂", "r²SCAN+rVV10": 6.12, "HSE06+rVV10": 5.84, "rev-vdW-DF2": 5.75, "RPBE": 4.64}, {"member": "monolayer 1T-PtS₂", "r²SCAN+rVV10": 5.92, "HSE06+rVV10": 5.72, "rev-vdW-DF2": 5.55, "RPBE": 4.44}, {"member": "monolayer 1T-SnS₂", "r²SCAN+rVV10": 6.61, "HSE06+rVV10": 6.43, "rev-vdW-DF2": 6.18, "RPBE": 5.13}, {"member": "monolayer 1T-TiS₂", "r²SCAN+rVV10": 5.75, "HSE06+rVV10": 5.36, "rev-vdW-DF2": 5.64, "RPBE": 4.51}, {"member": "monolayer 1T-ZrS₂", "r²SCAN+rVV10": 7.07, "HSE06+rVV10": 6.69, "rev-vdW-DF2": 6.88, "RPBE": 5.8}], "agreement": {"margin": 0.1, "all methods": {"on_each_member's_sign": {"agree": 13, "disagree": 0}, "on_each_pair's_order": {"agree": 67, "disagree": 0, "too_close_to_tell": 11}}, "rev-vdW-DF2 against r²SCAN+rVV10": {"on_each_member's_sign": {"agree": 13, "disagree": 0}, "on_each_pair's_order": {"agree": 71, "disagree": 0, "too_close_to_tell": 7}, "mean_difference": -0.208, "mean_absolute_difference_as_percent_of_the_mean_size": 3.2, "mean_absolute_difference_in_changes_between_members_as_percent_of_their_mean_size": 14.6}, "RPBE against r²SCAN+rVV10": {"on_each_member's_sign": {"agree": 13, "disagree": 0}, "on_each_pair's_order": {"agree": 70, "disagree": 0, "too_close_to_tell": 8}, "mean_difference": -1.32, "mean_absolute_difference_as_percent_of_the_mean_size": 20.4, "mean_absolute_difference_in_changes_between_members_as_percent_of_their_mean_size": 14.2}, "HSE06+rVV10 against r²SCAN+rVV10": {"on_each_member's_sign": {"agree": 11, "disagree": 0}, "on_each_pair's_order": {"agree": 48, "disagree": 0, "too_close_to_tell": 7}, "mean_difference": -0.255, "mean_absolute_difference_as_percent_of_the_mean_size": 4.0, "mean_absolute_difference_in_changes_between_members_as_percent_of_their_mean_size": 14.2}}}]}